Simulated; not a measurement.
{"formula": "Mn4AuGeN2", "space_group": "P-6m2", "property": "altermagnetism and spin splitting", "method": {"name": "r²SCAN", "program": "dft", "known_error": "Its classing of a given order agreed with a second analysis for all 137 antiferromagnets in our tests, so it is as sure as the calculated order and structure."}, "notes": ["These values belong to the calculated collinear order, which may well not be the real one, and another order would have others.", "The values leave out spin–orbit coupling.", "The remaining notes are on the crystal's structure and ground state.", "r²SCAN can give a metal moments that are too large, or that the real one lacks, and can choose the wrong order.", "r²SCAN's large moments on Mn made several metals' volumes over 5% too large in our tests."], "caution": "The crystal's structure or ground state is in some doubt; see the notes after the results.", "structure": {"cell": {"a": 2.998, "c": 12.982}, "sites": [["Mn", "2g", 0, 0, 0.3441], ["Mn", "2h", "1/3", "2/3", 0.1691], ["Au", "1a", 0, 0, 0], ["Ge", "1d", "1/3", "2/3", 0.5], ["N", "2i", "2/3", "1/3", 0.2565]], "relaxed_in": "r²SCAN", "starting_structure": "a calculated one from the Open Quantum Materials Database"}, "values": {"is_altermagnet": false, "largest_spin_moment_within_a_sphere_μB": 3.4, "best_other_order_less_best_altermagnet_meV_per_magnetic_atom": -148}, "ground_state": {"method": "r²SCAN", "program": "dft", "energy_above_hull_meV_per_atom": 61, "magnetic_order": "antiferromagnetic"}, "notes_on_the_results": {"notes": ["In the calculated order, spins are opposed in 2/3 of the Mn1–Mn2 pairs at 2.86 Å and in 2/3 of the Mn1–Mn1 pairs at 3.00 Å. An element's sites are numbered as they come in the structure. The real crystal's pattern can be another.", "It isn't an altermagnet, since a translation takes one spin's atoms to the other's, which makes the two spins' bands the same at every k-point. Of the orders that were searched, the best altermagnet lies 148 meV per Mn higher. That compares the best order of each sort on the structure and k-points of the search's rougher runs, and so leaves out what each gains by relaxing.", "The remaining notes are on the crystal's structure and ground state.", "In its magnetic order, a distortion strains the crystal by up to 0.8% and shifts atoms by up to 0.09 Å, which is averaged out in the structure that is given."]}}